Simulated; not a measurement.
{"material": "ZrS₃ on SnS₂", "family": "stacked monolayers of unlike semiconductors", "design": {"first": "SnS2", "second": "ZrS3"}, "what": "The band offsets of one monolayer on another. The barrier for an electron is the second sheet's conduction edge less the first's, and for a hole the first's valence edge less the second's. Where a sheet's two faces are of different elements, the one named last faces the other sheet. A polar sheet's free structure may be given either way up. No sheet's stability was tested. Structures are Cartesian, in Å.", "method": "The programs are VASP 6.6.1 (our patched build r9) and our DFT code, both without spin polarisation. Each free sheet is relaxed in r²SCAN+rVV10 in VASP, within its structure type, after a rough relaxation in PBEsol. Its band edges against the vacuum are from HSE06 in VASP, plus a shift by spin–orbit coupling. Its r²SCAN edges, which are given for comparison, are also VASP's, without the coupling. For SnS₂, the spin–orbit shift is from r²SCAN in VASP. For ZrS₃, the spin–orbit shift is from r²SCAN in VASP. A slightly strained common cell gives the spacing, the binding and the dipole that joining makes, which is added to the offsets. The stack is relaxed in r²SCAN+rVV10 in VASP, with no dipole correction, and then in our DFT code, with a dipole correction, to forces of 0.03 eV/Å. Its binding and dipole are from single points in r²SCAN+rVV10 in our DFT code, with a dipole correction and without spin–orbit coupling. The common cell stands for a twisted or incommensurate stack, on which the spacing and binding depend. The sheets' mixing of states and screening of each other are left out, as are excitons, and an alloy is one ordered cell. The check against measurements used only VASP, with spin–orbit shifts from r²SCAN, so the steps in our DFT code are untested against measurement.", "check_against_measurements": {"summary": "No barrier for electrons was scored against a measurement in this family. Five between dichalcogenides of Mo, W or Pt were missed by 0.07 eV on average (Baranowski 2017, Li 2021, Catanzaro 2023, Zhao 2024, Zhang 2025). The one that was found for another sheet, from MoS₂ into BN, is converted from two measurements for holes that disagree (Xing 2020, Huberich 2026), and the calculation is 1.3 eV under their mean. The barrier for holes failed its check, mostly through doubtful measurements that it missed by up to 2.8 eV, as from WSe₂ into SnS₂ (Zribi 2019). It was 0.4 to 0.5 eV too small into BN from three dichalcogenides (Ulstrup 2019, Sushko 2020, Magorrian 2022), and 0.4 too large from MoSe₂ into PbI₂ (Xiao 2020). From WS₂ into GaS it is 0.97 eV, against 0.58 for stoichiometric GaS and 0.92 for a sulphur-poor film (Lu 2021). The least change below is a guess from those misses. No binding energy was checked.", "properties": {"barrier for electrons": {"bar": "unchecked", "least_change_taken_as_resolved": "0.6 eV"}}, "failed": {"barrier for holes": "an error in a change of 1.12 eV, against a bar of 0.35 and 1.07 for predicting no change, mostly through three doubtful measurements among nine"}}, "caution": "Some of these results are doubtful; see the notes after them.", "first": {"name": "SnS2", "formula": "SnS2", "structure_type": "octahedra, like CdI₂", "edges_against_the_facing_vacuum_eV": {"r2SCAN": {"valence": -7.094, "conduction": -5.125}, "HSE06": {"valence": -7.396, "conduction": -4.936}, "HSE06_with_spin_orbit_shift": {"valence": -7.391, "conduction": -4.934}}, "edges_in_this_cell's_zone": ["0.28 Å⁻¹ from Γ", "M"], "gap_eV": 2.457, "least_direct_gap_eV": 2.74, "vacuum_rise_from_far_to_facing_side_eV": 0.0, "before_relaxing": {"symbols": ["S", "Sn", "S"], "cell": [[3.4892, 0.0, 0.0], [-1.7446, 3.021736, 0.0], [0.0, 0.0, 16.753491]], "positions": [[-0.0, 2.014491, 7.0], [0.0, 0.0, 8.376745], [1.7446, 1.007245, 9.753491]]}, "relaxed": {"symbols": ["S", "Sn", "S"], "cell": [[3.656027, 0.0, 0.0], [-1.828014, 3.166213, 0.0], [0.0, 0.0, 16.933342]], "positions": [[-0.0, 2.110808, 7.0], [-0.0, 0.0, 8.466671], [1.828014, 1.055404, 9.933342]]}}, "second": {"name": "ZrS3", "formula": "ZrS3", "structure_type": "chains of trigonal prisms, like ZrSe₃", "edges_against_the_facing_vacuum_eV": {"r2SCAN": {"valence": -6.283, "conduction": -4.78}, "HSE06": {"valence": -6.617, "conduction": -4.6}, "HSE06_with_spin_orbit_shift": {"valence": -6.613, "conduction": -4.6}}, "edges_in_this_cell's_zone": ["0.24 Å⁻¹ from Γ", "Γ"], "gap_eV": 2.013, "least_direct_gap_eV": 2.033, "vacuum_rise_from_far_to_facing_side_eV": -0.0, "before_relaxing": {"symbols": ["Zr", "Zr", "S", "S", "S", "S", "S", "S"], "cell": [[3.676942, 0.0, 0.0], [0.0, 5.219255, 0.0], [0.0, 0.0, 19.914611]], "positions": [[2.757707, 0.743109, 11.330891], [0.919236, 3.323566, 8.58372], [0.919236, 4.903999, 12.865038], [0.919236, 0.728393, 9.471279], [2.757707, 3.338282, 10.443332], [0.919236, 1.761316, 12.914611], [2.757707, 2.305359, 7.0], [2.757707, 4.381931, 7.049573]]}, "relaxed": {"symbols": ["Zr", "Zr", "S", "S", "S", "S", "S", "S"], "cell": [[3.635424, 0.0, 0.0], [0.0, 5.155382, 0.0], [0.0, 0.0, 19.916545]], "positions": [[2.726569, 0.718008, 11.340712], [0.908857, 3.298899, 8.575833], [0.908857, 4.837023, 12.907882], [0.908857, 0.720564, 9.472277], [2.726569, 3.296344, 10.444268], [0.908857, 1.74495, 12.916545], [2.726569, 2.271957, 7.0], [2.726569, 4.335267, 7.008663]]}}, "alignment": "type II, with electrons in SnS₂ and holes in ZrS₃, 1.74 eV apart", "barriers_from_first_into_second_eV": {"electron": 0.27, "hole": -0.714}, "stack": {"principal_strains": [[-0.0019, -0.0124], [0.0129, 0.0019]], "spacing_A": 3.331, "rigid_binding_meV_per_A2": 14.16, "rise_of_second_sheet_by_the_dipole_eV": -0.064, "before_relaxing": {"symbols": ["S", "Sn", "S", "S", "Sn", "S", "S", "Sn", "S", "S", "Sn", "S", "S", "Sn", "S", "S", "Sn", "S", "S", "Sn", "S", "S", "Sn", "S", "S", "Sn", "S", "S", "Sn", "S", "Zr", "Zr", "S", "S", "S", "S", "S", "S", "Zr", "Zr", "S", "S", "S", "S", "S", "S", "Zr", "Zr", "S", "S", "S", "S", "S", "S", "Zr", "Zr", "S", "S", "S", "S", "S", "S", "Zr", "Zr", "S", "S", "S", "S", "S", "S", "Zr", "Zr", "S", "S", "S", "S", "S", "S"], "cell": [[6.320359, 0.0, 0.0], [-0.022999, 18.054572, 0.0], [0.0, 0.0, 26.251887]], "positions": [[4.195173, 14.443658, 7.0], [3.13948, 16.249115, 8.466671], [2.088386, 14.443657, 9.933342], [1.037293, 12.638201, 7.0], [-0.0184, 14.443657, 8.466671], [5.250866, 12.6382, 9.933342], [4.199773, 10.832743, 7.0], [3.14408, 12.6382, 8.466671], [2.092986, 10.832743, 9.933342], [1.041893, 9.027286, 7.0], [-0.0138, 10.832743, 8.466671], [5.255466, 9.027286, 9.933342], [4.204372, 7.221829, 7.0], [3.14868, 9.027286, 8.466671], [2.097586, 7.221829, 9.933342], [1.046493, 5.416372, 7.0], [-0.0092, 7.221829, 8.466671], [5.260065, 5.416371, 9.933342], [4.208972, 3.610915, 7.0], [3.15328, 5.416372, 8.466671], [2.102186, 3.610914, 9.933342], [1.051093, 1.805458, 7.0], [-0.0046, 3.610914, 8.466671], [5.264665, 1.805457, 9.933342], [4.213572, 0.0, 7.0], [3.15788, 1.805457, 8.466671], [2.106786, -0.0, 9.933342], [1.032693, 16.249115, 7.0], [0.0, 0.0, 8.466671], [5.246266, 16.249115, 9.933342], [3.514564, 12.539567, 14.911175], [0.357002, 12.537699, 17.676054], [1.615278, 11.639926, 13.344005], [4.568132, 14.042623, 16.77961], [5.623795, 11.034643, 15.807619], [5.40614, 13.444709, 13.335342], [4.785786, 11.632557, 19.251887], [6.473695, 10.428244, 19.243224], [1.411611, 9.530472, 14.911175], [4.574408, 9.528604, 17.676054], [5.832684, 8.630831, 13.344005], [2.465178, 11.033527, 16.77961], [3.520842, 8.025548, 15.807619], [3.303186, 10.435613, 13.335342], [2.682833, 8.623462, 19.251887], [4.370742, 7.419149, 19.243224], [5.629017, 6.521376, 14.911175], [2.471455, 6.519509, 17.676054], [3.729731, 5.621736, 13.344005], [0.362225, 8.024432, 16.77961], [1.417888, 5.016452, 15.807619], [1.200233, 7.426518, 13.335342], [0.579879, 5.614367, 19.251887], [2.267789, 4.410053, 19.243224], [3.526064, 3.512281, 14.911175], [0.368502, 3.510413, 17.676054], [1.626778, 2.612641, 13.344005], [4.579631, 5.015337, 16.77961], [5.635294, 2.007357, 15.807619], [5.417639, 4.417423, 13.335342], [4.797286, 2.605272, 19.251887], [6.485195, 1.400958, 19.243224], [1.423111, 0.503186, 14.911175], [4.585908, 0.501318, 17.676054], [5.821185, 17.658117, 13.344005], [2.476678, 2.006242, 16.77961], [3.509342, 17.052833, 15.807619], [3.314686, 1.408328, 13.335342], [2.671333, 17.650748, 19.251887], [4.359242, 16.446435, 19.243224], [5.617517, 15.548662, 14.911175], [2.459955, 15.546795, 17.676054], [3.718231, 14.649022, 13.344005], [0.350725, 17.051718, 16.77961], [1.406389, 14.043738, 15.807619], [1.188734, 16.453804, 13.335342], [0.56838, 14.641653, 19.251887], [2.256289, 13.437339, 19.243224]]}, "relaxed": {"symbols": ["S", "Sn", "S", "S", "Sn", "S", "S", "Sn", "S", "S", "Sn", "S", "S", "Sn", "S", "S", "Sn", "S", "S", "Sn", "S", "S", "Sn", "S", "S", "Sn", "S", "S", "Sn", "S", "Zr", "Zr", "S", "S", "S", "S", "S", "S", "Zr", "Zr", "S", "S", "S", "S", "S", "S", "Zr", "Zr", "S", "S", "S", "S", "S", "S", "Zr", "Zr", "S", "S", "S", "S", "S", "S", "Zr", "Zr", "S", "S", "S", "S", "S", "S", "Zr", "Zr", "S", "S", "S", "S", "S", "S"], "cell": [[6.320359, 0.0, 0.0], [-0.022999, 18.054572, 0.0], [0.0, 0.0, 26.26527]], "positions": [[4.094624, 14.823776, 7.019664], [3.038593, 16.569298, 8.586267], [1.981112, 14.708498, 9.971924], [0.936607, 12.995603, 6.954224], [6.203615, 14.767384, 8.490226], [5.142365, 12.928233, 9.899779], [4.105177, 11.160383, 6.926169], [3.049027, 12.964215, 8.417566], [1.995826, 11.156264, 9.875541], [0.950456, 9.321642, 6.956621], [6.215785, 11.156793, 8.393809], [5.162864, 9.391754, 9.909472], [4.122486, 7.496223, 7.027384], [3.065897, 9.355665, 8.419158], [2.018961, 7.611988, 9.975395], [0.966855, 5.694297, 7.113308], [6.230743, 7.554146, 8.499458], [5.185964, 5.806637, 10.061274], [4.130318, 3.906512, 7.183256], [3.070825, 5.749466, 8.589556], [2.025353, 3.982954, 10.132524], [0.970338, 2.135083, 7.206043], [6.23058, 3.942449, 8.664799], [5.183789, 2.13241, 10.158273], [4.122345, 0.358696, 7.180683], [3.06682, 2.135094, 8.695221], [2.008366, 0.289384, 10.12643], [0.938589, 16.627847, 7.106073], [-0.097653, 0.324771, 8.658302], [5.145384, 16.511502, 10.052166], [3.575385, 12.335138, 14.895339], [0.413471, 12.334226, 17.645162], [1.65872, 11.42662, 13.363931], [4.623172, 13.839478, 16.756977], [5.678281, 10.824369, 15.791409], [5.495699, 13.249419, 13.369967], [4.833714, 11.4264, 19.209895], [0.211174, 10.242318, 19.210952], [1.47019, 9.32019, 14.902261], [4.628621, 9.326412, 17.656391], [5.897731, 8.396067, 13.33522], [2.52394, 10.829514, 16.755486], [3.576718, 7.820924, 15.798834], [3.355869, 10.243201, 13.311384], [2.72675, 8.415658, 19.216862], [4.425309, 7.232283, 19.218628], [5.679784, 6.312476, 14.914564], [2.523998, 6.316971, 17.659844], [3.780058, 5.397937, 13.349392], [0.415853, 7.823012, 16.766171], [1.471774, 4.807684, 15.80576], [1.266765, 7.201343, 13.376647], [0.623373, 5.406155, 19.22157], [2.322805, 4.22415, 19.225432], [3.581651, 3.306034, 14.9108], [0.422625, 3.306514, 17.666271], [1.675383, 2.382988, 13.354822], [4.631524, 4.808384, 16.772358], [5.69329, 1.804282, 15.806683], [5.482879, 4.221585, 13.347846], [4.842386, 2.39035, 19.225061], [0.221771, 1.208758, 19.224044], [1.487166, 0.2973, 14.916402], [4.642708, 0.296483, 17.661421], [5.88018, 17.467947, 13.368759], [2.534074, 1.804256, 16.773508], [3.568507, 16.847042, 15.799734], [3.383428, 1.214431, 13.350924], [2.718766, 17.435882, 19.219341], [4.417711, 16.253, 19.21945], [5.676063, 15.350787, 14.903073], [2.51745, 15.341372, 17.657555], [3.793361, 14.42534, 13.313089], [0.408241, 16.844805, 16.768991], [1.469376, 13.844834, 15.792126], [1.246345, 16.268923, 13.329627], [0.614465, 14.42588, 19.21165], [2.312371, 13.241869, 19.211154]]}}, "notes_on_the_results": {"warnings": ["One barrier is too near zero for this method to settle the type of alignment."]}, "run_times": ["relaxation in r²SCAN+rVV10, in our DFT code (78 atoms): 66 s on 16 vCPUs (AMD EPYC).", "single point in r²SCAN+rVV10, in our DFT code (78 atoms): 26 s on 16 vCPUs (AMD EPYC).", "single point in r²SCAN+rVV10, in our DFT code, 2 runs (30 to 48 atoms): 26 to 51 s each on 8 vCPUs (AMD EPYC, Intel Xeon)."]}